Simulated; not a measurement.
{"formula": "KInCl2F2", "space_group": "P4/mmm", "property": "electric field gradients and quadrupole couplings", "method": {"name": "r²SCAN", "program": "dft", "known_error": "In our tests on 74 crystals, 83 quadrupole couplings of various elements lay typically 10% from the measured ones, and within 25% four times in five, though small ones can be far off."}, "notes": ["The gradients are for atoms at rest. Vzz is the tensor's principal value of largest size. A coupling is the size of eQVzz/h, for the isotope's tabulated quadrupole moment Q (Stone, IAEA, INDC(NDS)-0833, 2021).", "Spin–orbit coupling is left out, which can move the gradients at and beside In. In our tests it moved some heavy elements' by next to nothing, and Bi's in Bi₂Se₃ by over half.", "The remaining notes are on the crystal's structure and ground state.", "The gap of a halide in r²SCAN is typically 25 to 35% too narrow, by our tests."], "values": {"sites": {"K": {"Vzz_1e21_V_per_m2": 0.042, "asymmetry": 0.0, "isotope": "39K", "quadrupole_coupling_size_MHz": 0.062, "highest_NQR_line_MHz": 0.031}, "In": {"Vzz_1e21_V_per_m2": -2.36, "asymmetry": 0.0, "isotope": "115In", "quadrupole_coupling_size_MHz": 44.1, "highest_NQR_line_MHz": 7.36}, "Cl": {"Vzz_1e21_V_per_m2": 10.5, "asymmetry": 0.0, "Vzz_axis": "along c (towards a neighbouring In)", "isotope": "35Cl", "quadrupole_coupling_size_MHz": 20.8, "highest_NQR_line_MHz": 10.4}, "F": {"Vzz_1e21_V_per_m2": 13.6, "asymmetry": 0.04}}}, "structure": {"cell": {"a": 4.166, "c": 8.194}, "sites": [["K", "1a", 0, 0, 0], ["In", "1d", 0.5, 0.5, 0.5], ["Cl", "2h", 0.5, 0.5, 0.1977], ["F", "2e", 0, 0.5, 0.5]], "relaxed_in": "r²SCAN", "starting_structure": "a calculated one, made by putting other elements into a structure from the Materials Project or the Crystallography Open Database and relaxing it with the learned potential PET-OMat"}, "ground_state": {"method": "r²SCAN", "program": "dft", "energy_above_hull_meV_per_atom": 18, "magnetic_order": "none"}, "notes_on_the_results": {"notes": ["By Löwdin's projections, Cl's p orbital along the axis of Vzz holds 1.73 electrons, and the two across it 1.94 each on average. These counts move charge from anions to cations, so they compare only between sites with like neighbours, and to about 0.03 electron. In our tests such counts followed large changes of a gradient, but not always those of about 10%."]}, "run_times": {"this_property": ["r²SCAN single point with electric field gradients (6 atoms, 294 k-points): 10 s on 4 vCPUs (Intel Xeon).", "r²SCAN single point (6 atoms, 294 k-points): 9 s on 4 vCPUs (Intel Xeon).", "Together these used 76 vCPU-seconds."]}}